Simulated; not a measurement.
{"formula": "Mg10Si3O14(OH)4", "space_group": "Pnnm", "property": "the elastic constants, and the bulk, shear and Young's moduli", "method": {"name": "small strains, starting from the crystal as relaxed in SCAN", "program": "VASP 6.6.1", "run_in": "SCAN", "as_run": ["VASP strained the relaxed crystal, in SCAN."], "in_general": "The cell is strained slightly along each independent direction, its atoms are relaxed, and the elastic constants are read from the stresses, in the ground state's own method and magnetic order. The moduli are Hill's means for a dense polycrystal at 0 K. They say how a perfect crystal gives at first, and nothing of when it yields or breaks. Our DFT code, VASP or ABINIT gives the forces and stresses, and our own scripts fit the constants to them. Outside our DFT code they also relax the atoms, and they correct VASP's stress for its cutoff."}, "notes": ["VASP strained the relaxed crystal, in SCAN."], "caution": "Some of these results are doubtful; see the notes after them.", "structure": {"cell": {"a": 5.078, "b": 13.925, "c": 8.688}, "sites": [["Mg", "4e", 0, 0, 0.3416], ["Mg", "4f", 0, 0.5, 0.3215], ["Mg", "4g", 0.3317, 0.1737, 0], ["Mg", "8h", 0.1579, 0.8234, 0.1759], ["H", "8h", 0.0778, 0.1911, 0.3978], ["Si", "2a", 0, 0, 0], ["Si", "4g", 0.0145, 0.3762, 0], ["O", "4g", 0.0076, 0.2583, 0], ["O", "4g", 0.294, 0.5859, 0], ["O", "4g", 0.305, 0.9207, 0], ["O", "8h", 0.0177, 0.2475, 0.3415], ["O", "8h", 0.1451, 0.0733, 0.1454], ["O", "8h", 0.1682, 0.4137, 0.1568]], "relaxed_in": "SCAN", "starting_structure": "a published one from the Crystallography Open Database, whose coordinates are uncertain"}, "values": {"bulk_modulus_in_GPa": null, "shear_modulus_in_GPa": null, "Young's_modulus_in_GPa": null}, "notes_on_the_results": {"notes": ["Stiffness: no reliable result. Two cells with opposite strains lie on average 0.06 meV per atom lower than they would if their stress were linear in the strain, so the stresses give no reliable elastic constants. That happens where the atoms are about to shift off their places, and any strain of that kind tips them.", "A linear fit to the stresses all the same gives, in GPa, C₁₁ = 291, C₁₂ = 71.5, C₁₃ = 98.2, C₂₂ = 323, C₂₃ = 79.8, C₃₃ = 304, C₄₄ = 97.0, C₅₅ = 103, C₆₆ = 95.2 (atoms relaxed under strains of about 1%, x along a and y in the plane of a and b). Hill's mean of those gives a bulk modulus of 157 GPa and a shear modulus of 103 GPa. These numbers may be far off, and don't count as results."]}, "run_times": {"this_calculation": ["The learned potential PET-OMat, finite-difference Hessian to precondition DFT's relaxation, 7 runs (70 atoms): 22 to 86 s each on 4 vCPUs, summing to 8.8 min.", "VASP, SCAN relaxation in a fixed cell for the elastic constants, 6 runs (70 atoms, 36 k-points): from 15 min to 33 min (both of those: 5 steps) on 32 vCPUs, summing to 2.3 h.", "VASP, SCAN relaxation in a fixed cell for the elastic constants (70 atoms, 36 k-points, 3 steps): 24 min on 16 vCPUs (AMD EPYC).", "Together these used 82 vCPU-hours."]}}